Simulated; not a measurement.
{"material": "amorphous Hf₀.₉P₀.₁O₂.₀₅ on monolayer MoS₂", "family": "amorphous insulators on monolayer channels", "design": {"channel": "MoS2", "host": "Hf", "guest": "P", "share": 0.1, "nitrogen": 0}, "what": "one cell of amorphous Hf₀.₉P₀.₁O₂.₀₅", "formula": "Hf32O74P4", "method": "Quenched from the melt with the learned potential PET-MAD, which also gave the vibrations, and relaxed with its cell in r²SCAN (our DFT code). The gap with vibrations is from one snapshot, so its difference from the gap at rest is noisy. A gap is at Γ. It passes over one filled level for every 20 anions, and up to as many empty ones that are spread over fewer than ten atoms. The optical permittivity is from r²SCAN in VASP.", "check_against_measurements": {"summary": "This method failed its check, against 20 barriers for holes by photoemission on MoS₂ and WS₂ of one or more layers. A change of insulator was 1.31 eV off (root mean square), where 0.5 was allowed and predicting no change gives 1.28. The values were 1.0 eV off, and the worst, one each of TiO₂ and ZnO, 2.5 eV. Three changes of channel on silica were 0.95 eV off, against 0.57. Six conduction edges by internal photoemission were from 0.4 eV too low to 1.4 eV too high. These figures are from before hydrogen was tethered to the anions in the melt. The channel's gap, which the barrier for electrons subtracts, is unchecked, as are the density, the permittivity and the bonds.", "properties": {}}, "caveats": ["By our own rule, a cell is partly crystallised if its cations' strongest Bragg peak is over half a perfect crystal's. Glassy ones have 0.15 to 0.4 of it, and some lie between.", "The hybrid's gaps of these glasses can miss those of real films by about 2 eV either way. Silica's is 9.9 eV against a measured 8.9 (Afanas'ev and Stesmans, 2000)."], "quench_ps": 13.8, "partly_crystallised": false, "density_g_cm3": 8.184, "optical_permittivity_zz": 3.902, "gap_ev": {"r2scan": 4.723, "hse06": 5.844, "dielectric_dependent_pbe0": 6.675, "dielectric_dependent_pbe0_with_vibrations": 6.285}, "cations": {"Hf": {"anions_around": 6.562, "median_bond_angstrom": 2.109}, "P": {"anions_around": 4.0, "median_bond_angstrom": 1.532}}, "largest_force_left_ev_angstrom": 0.255, "structure_from_learned_potential": {"lattice_angstrom": [[11.321, 0.0, 0.0], [0.0, 11.321, 0.0], [0.0, 0.0, 11.321]], "sites_fractional": [["O", 0.0907, 0.969, 0.6425], ["Hf", 0.4867, 0.87, 0.8018], ["O", 0.6084, 0.7413, 0.2899], ["O", 0.474, 0.3223, 0.5363], ["O", 0.5276, 0.4942, 0.2547], ["P", 0.0035, 0.5147, 0.1439], ["Hf", 0.3207, 0.9011, 0.0472], ["P", 0.0853, 0.0595, 0.5432], ["Hf", 0.2153, 0.2427, 0.7042], ["O", 0.5777, 0.7825, 0.9341], ["Hf", 0.027, 0.0217, 0.0165], ["O", 0.8868, 0.8062, 0.6967], ["O", 0.9643, 0.7915, 0.4891], ["O", 0.1577, 0.4259, 0.8129], ["O", 0.342, 0.0439, 0.1582], ["O", 0.6851, 0.1082, 0.1321], ["Hf", 0.5104, 0.1098, 0.1228], ["O", 0.9753, 0.1364, 0.5364], ["O", 0.5096, 0.4876, 0.8136], ["O", 0.835, 0.8203, 0.287], ["Hf", 0.8047, 0.3851, 0.2846], ["Hf", 0.4703, 0.8586, 0.3455], ["Hf", 0.4534, 0.1543, 0.8375], ["O", 0.9902, 0.1909, 0.996], ["O", 0.2921, 0.8745, 0.3364], ["O", 0.5216, 0.8663, 0.512], ["O", 0.6272, 0.1104, 0.4845], ["Hf", 0.7983, 0.1925, 0.4956], ["O", 0.3484, 0.8452, 0.671], ["O", 0.7175, 0.3557, 0.1293], ["O", 0.9028, 0.3431, 0.4474], ["Hf", 0.7575, 0.9002, 0.9151], ["O", 0.2203, 0.7618, 0.1131], ["O", 0.6895, 0.2892, 0.3708], ["O", 0.7179, 0.5197, 0.723], ["P", 0.8571, 0.7831, 0.5688], ["O", 0.7675, 0.0897, 0.9057], ["Hf", 0.8612, 0.4733, 0.6145], ["O", 0.9118, 0.3354, 0.7183], ["O", 0.1951, 0.1392, 0.5552], ["Hf", 0.2292, 0.6681, 0.3609], ["O", 0.8333, 0.0701, 0.3627], ["O", 0.0727, 0.7052, 0.3099], ["O", 0.3379, 0.8285, 0.8889], ["Hf", 0.7493, 0.9636, 0.2387], ["Hf", 0.6379, 0.9766, 0.6004], ["Hf", 0.6334, 0.6202, 0.8464], ["Hf", 0.5957, 0.7296, 0.1056], ["O", 0.9912, 0.4392, 0.0343], ["O", 0.7903, 0.7089, 0.8913], ["O", 0.6036, 0.5684, 0.0253], ["Hf", 0.2104, 0.9023, 0.7666], ["O", 0.4453, 0.8081, 0.1427], ["Hf", 0.335, 0.4712, 0.8655], ["Hf", 0.5167, 0.2225, 0.4043], ["O", 0.9088, 0.6075, 0.1611], ["O", 0.9697, 0.562, 0.7432], ["O", 0.5364, 0.5554, 0.549], ["O", 0.5105, 0.0335, 0.7179], ["O", 0.052, 0.6946, 0.9859], ["O", 0.1113, 0.0294, 0.1798], ["O", 0.7129, 0.8649, 0.0867], ["O", 0.1743, 0.3811, 0.5848], ["Hf", 0.139, 0.5574, 0.6578], ["Hf", 0.4027, 0.6871, 0.5957], ["O", 0.9361, 0.8992, 0.916], ["O", 0.7761, 0.0985, 0.6496], ["O", 0.8103, 0.6551, 0.5418], ["O", 0.36, 0.3047, 0.7912], ["O", 0.128, 0.2208, 0.3336], ["O", 0.5278, 0.7109, 0.7279], ["O", 0.7626, 0.5476, 0.3491], ["Hf", 0.7627, 0.2232, 0.7745], ["P", 0.1695, 0.6615, 0.0396], ["O", 0.9014, 0.2483, 0.2126], ["O", 0.6715, 0.8986, 0.7644], ["O", 0.5917, 0.2558, 0.768], ["O", 0.5701, 0.9846, 0.2672], ["O", 0.5163, 0.2342, 0.9961], ["O", 0.8916, 0.0301, 0.1378], ["O", 0.2159, 0.4953, 0.3593], ["Hf", 0.8113, 0.2082, 0.058], ["O", 0.294, 0.085, 0.7761], ["O", 0.2549, 0.6124, 0.9519], ["Hf", 0.9079, 0.6827, 0.3485], ["O", 0.4899, 0.2565, 0.2244], ["Hf", 0.9898, 0.1134, 0.2842], ["O", 0.2227, 0.6715, 0.5342], ["O", 0.1744, 0.9583, 0.9454], ["O", 0.4652, 0.009, 0.9612], ["O", 0.0815, 0.2009, 0.7968], ["O", 0.8202, 0.3178, 0.9159], ["Hf", 0.0034, 0.3365, 0.8755], ["Hf", 0.5343, 0.398, 0.1041], ["Hf", 0.0989, 0.3831, 0.42], ["Hf", 0.5686, 0.4084, 0.6591], ["O", 0.7264, 0.3341, 0.6012], ["Hf", 0.9615, 0.719, 0.8333], ["O", 0.1368, 0.5628, 0.135], ["O", 0.0155, 0.5259, 0.5204], ["O", 0.3843, 0.4315, 0.0268], ["O", 0.3904, 0.0999, 0.3941], ["O", 0.7618, 0.8703, 0.5298], ["O", 0.1244, 0.7435, 0.7543], ["Hf", 0.5864, 0.5897, 0.3803], ["O", 0.0938, 0.0024, 0.4168], ["O", 0.3182, 0.5691, 0.7044], ["Hf", 0.2485, 0.047, 0.3156], ["O", 0.9986, 0.4462, 0.2626], ["O", 0.4169, 0.6837, 0.4029]]}, "structure_after_r2scan": {"lattice_angstrom": [[11.897, -0.246, -0.101], [-0.246, 10.436, -0.082], [-0.101, -0.082, 11.479]], "sites_fractional": [["O", 0.0857, 0.9714, 0.6498], ["Hf", 0.4728, 0.8569, 0.8216], ["O", 0.6159, 0.8004, 0.3056], ["O", 0.4918, 0.3134, 0.5303], ["O", 0.5597, 0.5546, 0.2255], ["P", 0.9854, 0.5371, 0.136], ["Hf", 0.3096, 0.9091, 0.046], ["P", 0.0722, 0.0493, 0.5407], ["Hf", 0.213, 0.2594, 0.7307], ["O", 0.4981, 0.6989, 0.9233], ["Hf", 0.0361, 0.0419, 0.0049], ["O", 0.8779, 0.7877, 0.692], ["O", 0.924, 0.8315, 0.4812], ["O", 0.1437, 0.4257, 0.7946], ["O", 0.3303, 0.0685, 0.1528], ["O", 0.6724, 0.0841, 0.1081], ["Hf", 0.5039, 0.1117, 0.1207], ["O", 0.9542, 0.0836, 0.4926], ["O", 0.535, 0.5022, 0.7904], ["O", 0.8742, 0.873, 0.2704], ["Hf", 0.8125, 0.3766, 0.3004], ["Hf", 0.4451, 0.8871, 0.3354], ["Hf", 0.4584, 0.1699, 0.8361], ["O", 0.9788, 0.2164, 0.0076], ["O", 0.2764, 0.8682, 0.3112], ["O", 0.4928, 0.871, 0.5047], ["O", 0.6176, 0.0861, 0.4988], ["Hf", 0.7852, 0.1683, 0.4997], ["O", 0.348, 0.853, 0.6808], ["O", 0.7318, 0.3538, 0.1415], ["O", 0.8981, 0.3326, 0.4568], ["Hf", 0.787, 0.8966, 0.9567], ["O", 0.2406, 0.7424, 0.1131], ["O", 0.6861, 0.2871, 0.3826], ["O", 0.7318, 0.5377, 0.7077], ["P", 0.8466, 0.7641, 0.5654], ["O", 0.7673, 0.0812, 0.901], ["Hf", 0.8764, 0.4562, 0.626], ["O", 0.9119, 0.2892, 0.7178], ["O", 0.1325, 0.1815, 0.5706], ["Hf", 0.2311, 0.6623, 0.3558], ["O", 0.7914, 0.066, 0.3497], ["O", 0.0745, 0.7053, 0.3423], ["O", 0.3173, 0.8209, 0.8907], ["Hf", 0.7149, 0.9465, 0.2297], ["Hf", 0.6217, 0.9406, 0.614], ["Hf", 0.6614, 0.6419, 0.8419], ["Hf", 0.5521, 0.6923, 0.0952], ["O", 0.9627, 0.4627, 0.0249], ["O", 0.8173, 0.7074, 0.9066], ["O", 0.6514, 0.56, 0.0055], ["Hf", 0.2161, 0.9113, 0.7663], ["O", 0.4508, 0.8407, 0.1421], ["Hf", 0.3884, 0.5177, 0.8742], ["Hf", 0.5244, 0.2033, 0.399], ["O", 0.9284, 0.6634, 0.1484], ["O", 0.9568, 0.5348, 0.774], ["O", 0.5459, 0.5711, 0.5311], ["O", 0.5313, 0.0221, 0.7411], ["O", 0.077, 0.7034, 0.9731], ["O", 0.0892, 0.017, 0.1758], ["O", 0.69, 0.8181, 0.0889], ["O", 0.229, 0.3903, 0.5903], ["Hf", 0.1678, 0.5631, 0.6686], ["Hf", 0.4138, 0.7034, 0.5762], ["O", 0.9539, 0.9099, 0.901], ["O", 0.7653, 0.0618, 0.6508], ["O", 0.8563, 0.6218, 0.5267], ["O", 0.3587, 0.3284, 0.8252], ["O", 0.1118, 0.1986, 0.3379], ["O", 0.5455, 0.7558, 0.6932], ["O", 0.7643, 0.5691, 0.3324], ["Hf", 0.7549, 0.2099, 0.7745], ["P", 0.1729, 0.6439, 0.0376], ["O", 0.8953, 0.2249, 0.2229], ["O", 0.6558, 0.8484, 0.8519], ["O", 0.592, 0.2629, 0.7641], ["O", 0.5564, 0.0301, 0.2775], ["O", 0.523, 0.2506, 0.994], ["O", 0.874, 0.0137, 0.0954], ["O", 0.2038, 0.4738, 0.3583], ["Hf", 0.8111, 0.205, 0.0547], ["O", 0.3044, 0.0956, 0.7604], ["O", 0.2424, 0.5645, 0.9602], ["Hf", 0.9145, 0.7056, 0.3314], ["O", 0.5062, 0.2726, 0.2226], ["Hf", 0.9604, 0.0681, 0.2913], ["O", 0.2436, 0.6691, 0.527], ["O", 0.1819, 0.9787, 0.945], ["O", 0.4479, 0.0146, 0.9589], ["O", 0.0939, 0.1929, 0.8345], ["O", 0.8107, 0.321, 0.9098], ["Hf", 0.9937, 0.3467, 0.8694], ["Hf", 0.5702, 0.4065, 0.0985], ["Hf", 0.1167, 0.3577, 0.4551], ["Hf", 0.5894, 0.419, 0.6433], ["O", 0.7338, 0.3219, 0.6071], ["Hf", 0.9687, 0.7193, 0.8322], ["O", 0.1209, 0.557, 0.137], ["O", 0.0397, 0.4906, 0.559], ["O", 0.4411, 0.5065, 0.0433], ["O", 0.3766, 0.0866, 0.3864], ["O", 0.723, 0.7995, 0.54], ["O", 0.1219, 0.7381, 0.7426], ["Hf", 0.6089, 0.6299, 0.3773], ["O", 0.1219, 0.9815, 0.4346], ["O", 0.3375, 0.5952, 0.7184], ["Hf", 0.2274, 0.0562, 0.3033], ["O", 0.9656, 0.4712, 0.2532], ["O", 0.4154, 0.6881, 0.3788]]}, "run_times": ["r²SCAN and HSE06 on the channel in our DFT code, 2 runs (3 to 12 atoms): 8 to 30 s each on 16 vCPUs (AMD EPYC, Intel Xeon).", "melt, quench and vibrations of the glass with PET-MAD, 6 runs (110 atoms): 2,249 to 2,726 s each on 4 vCPUs (AMD EPYC).", "r²SCAN relaxation of the glass in our DFT code, 6 runs (110 atoms): 255 to 842 s each on 16 vCPUs (AMD EPYC).", "levels of the glass in our DFT code, once with HSE06 and twice with dielectric-dependent PBE0, 6 runs (110 atoms): 584 to 987 s each on 16 vCPUs (AMD EPYC, Intel Xeon).", "melt and quench of the film with PET-MAD, 16 runs (125 atoms): 1,835 to 2,173 s each on 4 vCPUs (AMD EPYC).", "relaxation of the sheet on the film with PET-MAD and D3, 16 runs (161 atoms): 470 to 1,150 s each on 4 vCPUs (AMD EPYC).", "r²SCAN+rVV10 relaxation of the stack in our DFT code, 16 runs (161 atoms): 101 to 200 s each on 16 vCPUs (AMD EPYC, Intel Xeon)."]}